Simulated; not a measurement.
{"formula": "Cs2Cu2PdBr6", "space_group": "C2/m", "property": "relaxed structure and formation energy", "method": {"name": "r²SCAN+rVV10", "program": "dft"}, "notes": ["The hull is built from a list of measured and predicted phases of these elements, in the same method. Most of those were relaxed by a learned potential and then loosely by DFT, which in a few left the potential's cell as it was.", "In our tests the cohesive energies of 22 transition metals missed by 0.4 eV per atom on average, and a compound carries its elements' errors in proportion.", "A label such as Br1 counts that element's sites, in the structure's order.", "The formation energy is relative to bcc Cs, fcc Cu, fcc Pd (ferromagnetic in r²SCAN+rVV10, unlike the real metal; the moments lower that metal by about 10 meV per Pd atom) and solid Br₂.", "Our list of phases has no other structure of this formula, so none was compared.", "r²SCAN binds monovalent Cu in halides too weakly against divalent Cu and the metal, by 0.3 to 0.5 eV for each Cu atom in our tests against measurement. So it makes the real CuCl, CuBr and CuI unstable, and halides with less Cu too stable.", "r²SCAN+rVV10 puts Cu's and Ag's filled d levels too high, so such a compound's gap is typically 1 to 2 eV too narrow, and can close."], "caution": "Some of these results are doubtful; see the notes after them.", "values": {"formation_energy_eV_per_atom": -1.009, "energy_above_hull_meV_per_atom": 17, "cohesive_energy_eV_per_atom": 3.11, "band_gap_eV": 0.66, "gap_is_direct": false, "least_direct_gap_eV": 0.8, "density_g_per_cm3": 4.95, "volume_Å3_per_atom": 29.85, "magnetic_order": "none", "dimensions_of_bonding": 3, "is_polar": false, "nearest_neighbours_Å": {"Cu–Br": 2.33, "Pd–Br": 2.47, "Cs–Pd": 3.49}, "neighbours": {"Cs": "1 Pd at 3.49 Å and 8 Br at 3.58 to 3.83 Å [4 more Br at 4.23 to 4.33 Å]", "Cu": "3 Br (1 at 2.33 and 2 at 2.37 Å) and 1 Cu at 2.83 Å [CuBr₃ trigonal plane]", "Pd": "4 Br at 2.47 Å and 2 Cs at 3.49 Å [PdBr₄ square]", "Br1": "1 Cu at 2.33 Å and 4 Cs (1 at 3.58, 1 at 3.62 and 2 at 3.66 Å)", "Br2": "1 Cu at 2.37 Å, 1 Pd at 2.47 Å (Cu–Br–Pd 113°) and 2 Cs at 3.73 and 3.83 Å"}, "lowest_mixture_of_other_formulas": [{"formula": "CsCuBr3", "space_group": "I4/mmm", "share_of_atoms": 0.682, "formation_energy_eV_per_atom": -1.117, "structure_is_by_analogy": true}, {"formula": "CsPdBr3", "space_group": "Pm-3m", "share_of_atoms": 0.227, "formation_energy_eV_per_atom": -1.116, "structure_is_from": "the Materials Project"}, {"formula": "PdCu", "space_group": "Pm-3m", "share_of_atoms": 0.091, "formation_energy_eV_per_atom": -0.121, "structure_is_from": "the Materials Project"}], "energy_above_that_mixture_meV_per_atom": 17}, "structure": {"cell": {"a": 14.547, "b": 7.297, "c": 6.234, "beta": 97.07}, "sites": [["Cs", "4i", 0.1967, 0, 0.7305], ["Cu", "4i", 0.4818, 0, 0.2721], ["Pd", "2a", 0, 0, 0], ["Br", "4i", 0.3214, 0, 0.2629], ["Br", "8j", 0.0747, 0.236, 0.2465]], "relaxed_in": "r²SCAN+rVV10", "before_relaxation": {"source": "a calculated one from the Alexandria database", "space_group": "C2/m", "cell": {"a": 15.095, "b": 7.356, "c": 6.675, "beta": 100.04}, "sites": [["Cs", "4i", 0.2002, 0, 0.7219], ["Cu", "4i", 0.4745, 0, 0.275], ["Pd", "2a", 0, 0, 0], ["Br", "4i", 0.3179, 0, 0.2595], ["Br", "8j", 0.0664, 0.2373, 0.2498]]}}, "notes_on_the_results": {"notes": ["DFT reaches this structure both by itself and after a learned potential has taken the relaxation's first steps. No distortion of lower symmetry was looked for, except any that an order of spins or orbitals brings, so the crystal may be unstable against one.", "With a gap as narrow as this crystal's, r²SCAN+rVV10 can put the wrong valley lowest, as it does in Ge.", "Through its 3 Br, Cu shares corners with 2 Pd. Through its 4 Br, Pd shares corners with 4 Cu. That count leaves out Cs.", "No lower state came from starting with parallel or opposed spins.", "The band gap is indirect, from the zone-boundary point k = (0, 0, 0.5) to a point near k = (0.04, 0.48, 0.5). The least direct gap lies at the zone-boundary point k = (0.5, 0.5, −0.5). Here k is in the reciprocal axes of the conventional cell."], "on_the_method": {"known_error": "On compounds with a large volume per atom in our tests, it missed measured formation enthalpies by 0.06 eV per atom and volumes by 1.7% on average. Its competing phases and elements may have used any of our builds. Put on one zero, their energies agreed within 0.13 meV per atom in nine of ten, but about one magnetic run in fifty ended in another state."}}, "run_times": {"relaxation_and_ground_state": ["The learned potential PET-MAD, first guess at the structure, which DFT may not use (11 atoms): 18 s on 4 vCPUs (AMD EPYC).", "r²SCAN+rVV10 single point, 4 runs (11 atoms): from 11 s (48 k-points, light settings) to 25 s (48 k-points, spin-polarised, light settings) on 4 vCPUs (Intel Xeon), summing to 73 s.", "r²SCAN+rVV10 single point, 3 runs (11 atoms): from 6 s (120 k-points) to 12 s (192 k-points) on 16 vCPUs (Intel Xeon), summing to 27 s.", "r²SCAN+rVV10 relaxation, 3 runs (11 atoms): from 12 s (30 k-points, 6 steps) to 32 s (60 k-points, 8 steps) on 16 vCPUs, summing to 56 s.", "r²SCAN+rVV10 single point with band energies, 3 runs (11 atoms, 70 k-points): from 6 s (bands at 15 k-points) to 26 s (bands at 123 k-points) on 16 vCPUs, summing to 54 s.", "Together these used 43 vCPU-minutes."]}}